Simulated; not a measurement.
{"formula": "Hf2FeAl", "space_group": "P4/mmm", "property": "optical response and colour of a metal", "method": {"name": "r²SCAN", "program": "dft", "known_error": "In our tests on 21 metals, its reflectance near 633 nm missed the measured one by 4 percentage points in the median, but by 19 to 28 in copper, TiN and AuAl₂, and in an earlier test by 38 in VN."}, "notes": ["The spectrum is that of independent particles, without local fields or spin–orbit coupling. The free electrons' damping isn't calculated, but taken as 0.1 eV. The transitions between bands are smeared by 0.1 eV, and their lifetimes, which would smooth peaks and dips, are left out.", "A reflectance is a flat surface's at normal incidence, and the colour is that of its mirror reflection in daylight. They and ε are means over polarisations. The film is free-standing and has that mean ε, and the sunlight is AM1.5G. The sphere is far smaller than the wavelength, and a value for a range is a mean over photon energy.", "These are the figures of the magnetic order that is given, and can change much with that order. The plasma energy and colour can be far off if the moments are false.", "The lowest plasmon is taken as the first energy at which ε₁ rises through zero with an ε₂ under 2, or under 5 if that zero is sharp. The strongest peak of energy loss can lie far higher. Over 8 eV ε₁ often grazes zero, so the plasmon can be many eV wide, and another zero could have counted. Its energy hasn't been tested against measurement.", "The remaining notes are on the crystal's structure and ground state.", "r²SCAN puts the magnetic metals Cr, Fe and Co too low in energy beside many of their compounds, so one that has been made can seem unstable, most of all where that element is among its competing phases.", "r²SCAN can give a metal moments that are too large, or that the real one lacks, and can choose the wrong order."], "values": {"unscreened_plasma_energy_of_free_electrons_eV": 2.9, "least_unscreened_plasma_energy_over_polarisations_eV": 2.09, "polarisation_of_plasmon_and_onset": "across c", "lowest_plasmon_eV": 17.19, "interband_onset_eV": null, "reflectance_percent": {"450 nm": 54, "550 nm": 52, "633 nm": 53, "650 nm": 52}, "permittivity_at_633_nm": {"ε1": 11, "ε2": 25}, "interband_ε2": {"0.5 eV": 41, "0.75 eV": 45, "1 eV": 27, "1.25 eV": 23, "1.5 eV": 21, "2 eV": 25, "3 eV": 24, "5 eV": 10}, "colour_CIELAB": {"L*": 78, "a*": 2, "b*": -2, "C*": 3}, "sunlight_absorbed_by_an_opaque_piece_percent": 46, "daylight_through_a_10_nm_film_percent": 18, "width_of_hyperbolic_range_eV": 0.0, "absorption_of_a_small_sphere_in_water_um2_per_um3": {"400 to 700 nm": 9.4, "700 to 1350 nm": 4.7}, "mean_interband_ε2_from_800_to_2500_nm": 31}, "structure": {"cell": {"a": 3.255, "c": 6.547}, "sites": [["Hf", "2g", 0, 0, 0.229], ["Fe", "1c", 0.5, 0.5, 0], ["Al", "1d", 0.5, 0.5, 0.5]], "relaxed_in": "r²SCAN", "starting_structure": "a calculated one from the Alexandria database"}, "ground_state": {"method": "r²SCAN", "program": "dft", "energy_above_hull_meV_per_atom": 88, "magnetic_order": "antiferromagnetic"}, "notes_on_the_results": {"notes": ["The free electrons' plasma energy is 2.90 eV (3.2 across c and 2.1 along c). The plasmon is given for light polarised across c, where the crystal conducts best. That polarisation's ε₁ first rises through zero at 0.55 eV, but with an ε₂ of 48 that is too damped to count as a plasmon. The lowest zero that is sharp, or has little loss, is the plasmon at 17.19 eV.", "For light polarised across c, the ε₂ of the transitions between bands is already over 1 at 0.3 eV, the lowest energy that is looked at, so no onset is given. A clear window, in which it stays under 1 just above the plasmon, is looked for only where the plasmon lies under 5 eV.", "The absorption of a small sphere of it in water has no strong, clear peak between 0.5 and 5 eV, but rises to 51 μm² per μm³ by 5 eV. The sphere's plasmon needs ε₁ near −3.5 and a small ε₂.", "From 0.83 eV to 1.10 eV, ε₁ is negative for one polarisation and positive for another, and that is the widest of several such stretches. But to count as hyperbolic it has to be larger in size than ε₂ in both, and no such range is 0.05 eV wide. Within that stretch it comes nearest at 1.00 eV, where ε is −7.6 + 28i across c and 17 + 27i along c."]}, "run_times": {"this_property": ["r²SCAN single point with independent-particle optics (8 atoms, 1,536 k-points, 768-point k-mesh for the optics, 146 bands, k·p interpolation between the k-points, spin-polarised): 3.0 min on 16 vCPUs (Intel Xeon)."]}}